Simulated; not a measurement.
{"formula": "Co7Al12", "space_group": "P-1", "property": "magnetic ground state among collinear orders", "method": {"name": "r²SCAN", "program": "dft", "known_error": "On metals of V to Ni other than oxides and halides in our tests, it told rightly whether a magnet has a net moment or is an antiferromagnet in 82 of 96, made strong magnets' net moments 14% too large on average, and gave moments to 13 of 22 that have no magnetic order. Its competing phases and elements may have used one too. Put on one zero, their energies agreed within 0.13 meV per atom in nine of ten, but about one magnetic run in fifty ended in another state."}, "notes": ["The moments are spins alone, and a site's is that within a sphere whose radius is about 0.4 of its atom's shortest bond.", "A label such as Co3 counts that element's sites, in the structure's order.", "r²SCAN puts the magnetic metals Cr, Fe and Co too low in energy beside many of their compounds, so one that has been made can seem unstable, most of all where that element is among its competing phases.", "r²SCAN can give a metal moments that are too large, or that the real one lacks, and can choose the wrong order."], "caution": "Some of these results are doubtful; see the notes after them.", "structure": {"cell": {"a": 4.68, "b": 6.308, "c": 8.667, "alpha": 88.38, "beta": 73.99, "gamma": 83.53}, "sites": [["Co", "1a", 0, 0, 0], ["Co", "2i", 0.1139, 0.3584, 0.1125], ["Co", "2i", 0.2443, 0.5197, 0.5818], ["Co", "2i", 0.4346, 0.8566, 0.4038], ["Al", "2i", 0.1195, 0.1874, 0.4913], ["Al", "2i", 0.1857, 0.2932, 0.8235], ["Al", "2i", 0.256, 0.8589, 0.7015], ["Al", "2i", 0.2889, 0.5405, 0.3023], ["Al", "2i", 0.338, 0.0031, 0.1653], ["Al", "2i", 0.3397, 0.6659, 0.97]], "relaxed_in": "r²SCAN", "starting_structure": "a guess, made by putting other elements into another crystal's structure, and relaxing or resizing it with learned potentials"}, "values": {"magnetic_order": "antiferromagnetic", "kind_of_order_is_decided_in_this_method": false, "net_moment_μB_per_formula_unit": 0.0, "site_moments_μB": {"Co3": [1.11, -1.11], "Co4": [0.14, -0.14]}, "list_of_orders": [{"order": "the ground state's order (spins opposed in none of the Co3–Co3 pairs at 2.41 Å, none at 3.04 Å, all at 6.31 Å and none at 6.98 Å)", "energy_meV_per_magnetic_atom": -1.7}, {"order": "parallel spins", "energy_meV_per_magnetic_atom": 0}, {"order": "spins opposed in none of the Co3–Co3 pairs at 2.41 Å, none at 3.04 Å, all at 6.31 Å and all at 6.98 Å", "energy_meV_per_magnetic_atom": 5.3}, {"order": "spins opposed in none of the Co3–Co3 pairs at 2.41 Å, none at 3.04 Å, none at 6.31 Å and all at 6.98 Å", "energy_meV_per_magnetic_atom": 8.9}, {"order": "spins opposed in all of the Co3–Co3 pairs at 2.41 Å, none at 3.04 Å, all at 6.31 Å and none at 6.98 Å (0.9 μB on Co)", "energy_meV_per_magnetic_atom": 109}]}, "ground_state": {"method": "r²SCAN", "program": "dft", "energy_above_hull_meV_per_atom": 66}, "notes_on_the_results": {"notes": ["By their coarse meshes of k-points, the list's energies can be several meV off.", "The magnetic order is undecided, since the lowest states are too close to rank with confidence. One of them has a net moment of 1.8 μB per formula unit, and the values are for another. Spins are parallel out to 4.68 Å, and opposed in all of the Co3–Co3 pairs at 6.31 Å and in all at 6.49 Å. The spins form alternating (010) layers, 6.3 Å apart.", "This is the lowest state found from 18 collinear starts. The list's distances and energies, per magnetic atom, are from rougher runs with fewer k-points, on the structure relaxed from parallel spins. With the full k-points, and relaxed only where that promised a gain, this state lies 1.2 meV per magnetic atom below parallel spins. Relaxing this order promised next to no gain, so its structure is the one to which the parallel start relaxed. The list leaves out further states, from +14.8 up. The atoms that count as magnetic here are 2/7 of the Co."]}}